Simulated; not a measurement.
{"formula": "VCrMnGa", "space_group": "F-43m", "property": "optical response and colour of a metal", "method": {"name": "r²SCAN", "program": "dft", "known_error": "In our tests on 21 metals, its reflectance near 633 nm missed the measured one by 4 percentage points in the median, but by 19 to 28 in copper, TiN and AuAl₂, and in an earlier test by 38 in VN."}, "notes": ["The spectrum is that of independent particles, without local fields or spin–orbit coupling. The free electrons' damping isn't calculated, but taken as 0.1 eV. The transitions between bands are smeared by 0.1 eV, and their lifetimes, which would smooth peaks and dips, are left out.", "A reflectance is a flat surface's at normal incidence, and the colour is that of its mirror reflection in daylight. They and ε are means over polarisations. The film is free-standing and has that mean ε, and the sunlight is AM1.5G. The sphere is far smaller than the wavelength, and a value for a range is a mean over photon energy. The dip is the lowest clear local minimum from 390 to 750 nm, and its place is only rough.", "These are the figures of the magnetic order that is given, and can change much with that order. The plasma energy and colour can be far off if the moments are false.", "The remaining notes are on the crystal's structure and ground state.", "r²SCAN puts the magnetic metals Cr, Fe and Co too low in energy beside many of their compounds, so one that has been made can seem unstable, most of all where that element is among its competing phases.", "r²SCAN can give a metal moments that are too large, or that the real one lacks, and can choose the wrong order."], "caution": "Some of these results are doubtful; see the notes after them.", "values": {"unscreened_plasma_energy_of_free_electrons_eV": null, "lowest_plasmon_eV": null, "interband_onset_eV": null, "reflectance_percent": {"450 nm": 56, "550 nm": 50, "633 nm": 49, "650 nm": 50}, "permittivity_at_633_nm": {"ε1": 8.4, "ε2": 20}, "dip_in_reflectance": {"wavelength_nm": 610, "reflectance_percent": 48}, "interband_ε2": {"0.5 eV": 40, "0.75 eV": 28, "1 eV": 23, "1.25 eV": 32, "1.5 eV": 28, "2 eV": 19, "3 eV": 17, "5 eV": 8.8}, "colour_CIELAB": {"L*": 76, "a*": 0, "b*": -5, "C*": 5}, "sunlight_absorbed_by_an_opaque_piece_percent": 47, "daylight_through_a_10_nm_film_percent": 20, "absorption_of_a_small_sphere_in_water_um2_per_um3": {"400 to 700 nm": 10, "700 to 1350 nm": 3.4}, "mean_interband_ε2_from_800_to_2500_nm": 29}, "structure": {"cell": {"a": 5.926}, "sites": [["V", "4a", 0, 0, 0], ["Cr", "4c", 0.25, 0.25, 0.25], ["Mn", "4d", 0.75, 0.75, 0.75], ["Ga", "4b", 0.5, 0.5, 0.5]], "relaxed_in": "r²SCAN", "starting_structure": "a calculated one from the Open Quantum Materials Database"}, "ground_state": {"method": "r²SCAN", "program": "dft", "energy_above_hull_meV_per_atom": 10, "magnetic_order": "ferrimagnetic"}, "notes_on_the_results": {"notes": ["In this method it is a semimetal, whose few free carriers depend on how the Fermi level is smeared. Their plasma energy comes out about 1.5 eV, which is too rough to count as a value, and the plasmon gets none either.", "Up to 8 eV, the mean ε₂ of the transitions between bands has local peaks of 32 at 1.2 eV and 27 at 2.6 eV. It is already over 1 at 0.3 eV, the lowest energy that is looked at, so no onset is given.", "The absorption of a small sphere of it in water has no strong, clear peak between 0.5 and 5 eV, but rises to 60 μm² per μm³ by 5 eV. The sphere's plasmon needs ε₁ near −3.5 and a small ε₂."]}, "run_times": {"this_property": ["r²SCAN single point with independent-particle optics (4 atoms, 16×16×16 k-mesh, 63 bands, k·p interpolation between the k-points, spin-polarised): 92 s on 4 vCPUs (AMD EPYC)."]}}